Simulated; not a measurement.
{"formula": "Na2CrNpO6", "space_group": "P2_1/c", "property": "relaxed structure and formation energy", "method": {"name": "r²SCAN", "program": "dft", "known_error": "On compounds of Pa to Cm in our tests, with or without rVV10, it missed over 50 measured formation enthalpies by 0.07 to 0.08 eV per atom and 147 volumes by 2.2% on average."}, "notes": ["A learned potential took the relaxation's first steps, and DFT finished it. No distortion of lower symmetry was looked for, except any that an order of spins or orbitals brings, so the crystal may be unstable against one.", "The values with spin–orbit coupling rest on a further run, with no atom moved and the spins started along c. All the others leave it out. With Pa to Cm we haven't tested the coupling's effect on the formation energy against measurement, and it can differ much between functionals and between programs.", "The hull is built from a list of measured and predicted phases of these elements, in the same method. Most of those were relaxed by a learned potential and then loosely by DFT, which in a few left the potential's cell as it was.", "In our tests the cohesive energies of 22 transition metals missed by 0.4 eV per atom on average, and a compound carries its elements' errors in proportion.", "In our tests the cohesive energies of Th to Cm missed by up to 1 eV per atom.", "A label such as O1 counts that element's sites, in the structure's order.", "Our list of phases has no other structure of this formula, so none was compared.", "A partly filled 5f shell has several states in r²SCAN, and a calculation can end in one that is up to 0.1 eV per atom above the lowest, with another gap and another ranking of the magnetic orders.", "The moments on neptunium are the spins alone, without the orbital moment, which opposes the spin and is usually as large or larger. The real moments on neptunium, and their order, may be quite different, or they may vanish.", "Neptunium has no stable isotope, so this crystal is radioactive.", "Without a U, r²SCAN can turn an insulating oxide or halide with moments into a metal.", "r²SCAN can give a metal moments that are too large, or that the real one lacks, and can choose the wrong order."], "caution": "Some of these results are doubtful; see the notes after them.", "structure": {"cell": {"a": 5.426, "b": 5.545, "c": 9.461, "beta": 125.04}, "sites": [["Na", "4e", 0.2445, 0.0339, 0.7515], ["Cr", "2a", 0, 0, 0], ["Np", "2d", 0.5, 0, 0.5], ["O", "4e", 0.1662, 0.213, 0.4595], ["O", "4e", 0.2403, 0.6974, 0.463], ["O", "4e", 0.3117, 0.0177, 0.2366]], "relaxed_in": "r²SCAN", "before_relaxation": {"source": "a calculated one from the Alexandria database", "space_group": "P2_1/c", "cell": {"a": 5.555, "b": 5.623, "c": 9.647, "beta": 125}, "sites": [["Na", "4e", 0.2429, 0.029, 0.7495], ["Cr", "2a", 0, 0, 0], ["Np", "2d", 0.5, 0, 0.5], ["O", "4e", 0.1723, 0.2132, 0.4615], ["O", "4e", 0.2492, 0.712, 0.4609], ["O", "4e", 0.3247, 0.0178, 0.2493]]}}, "values": {"formation_energy_eV_per_atom": -2.467, "energy_above_hull_meV_per_atom": 87, "cohesive_energy_eV_per_atom": 5.17, "band_gap_eV": 0.0, "states_at_fermi_level_per_eV_per_atom": 0.03, "unenhanced_sommerfeld_coefficient_mJ_per_K2_per_mol_of_atoms": 0.07, "density_g_per_cm3": 6.14, "volume_Å3_per_atom": 11.65, "magnetic_order": "ferromagnetic", "kind_of_order_is_decided_in_this_method": true, "net_moment_μB_per_formula_unit": 3.0, "formation_energy_with_spin_orbit_eV_per_atom": -2.497, "band_gap_with_spin_orbit_eV": 0.0, "states_at_fermi_level_with_spin_orbit_per_eV_per_atom": 0.03, "dimensions_of_bonding": 3, "is_polar": false, "nearest_neighbours_Å": {"Cr–O": 1.88, "Np–O": 2.01, "Na–O": 2.36}, "neighbours": {"Na": "10 O (8 at 2.36 to 2.73 and 2 at 3.09 to 3.10 Å) [2 more O at 3.29 to 3.30 Å]", "Cr": "6 O (4 at 1.88 and 2 at 1.97 Å) [CrO₆ octahedron]", "Np": "6 O (2 at 2.01, 2 at 2.08 and 2 at 2.09 Å) [NpO₆ octahedron]", "O1": "1 Cr at 1.97 Å, 1 Np at 2.01 Å and 3 Na (1 at 2.39, 1 at 2.64 and 1 at 2.73 Å)", "O2": "1 Cr at 1.88 Å, 1 Np at 2.09 Å and 3 Na (1 at 2.39, 1 at 2.67 and 1 at 2.69 Å)", "O3": "1 Cr at 1.88 Å, 1 Np at 2.08 Å and 4 Na (2 at 2.36 to 2.53 and 2 at 3.09 to 3.10 Å)"}, "shortest_distances_of_other_pairs_Å": {"Na–Np": 3.22, "Na–Cr": 3.24, "Na–Na": 3.83, "Cr–Np": 3.87}, "lowest_mixture_of_other_formulas": [{"formula": "Na2Np2O7", "space_group": "C2/m", "share_of_atoms": 0.367, "formation_energy_eV_per_atom": -2.841, "structure_is_by_analogy": true}, {"formula": "Na2CrO4", "space_group": "Cmcm", "share_of_atoms": 0.233, "formation_energy_eV_per_atom": -2.063, "structure_is_from": "the Materials Project"}, {"formula": "Na2NpO4", "space_group": "Pbam", "share_of_atoms": 0.233, "formation_energy_eV_per_atom": -2.678, "structure_is_by_analogy": true}, {"formula": "Cr2O3", "space_group": "R-3c", "share_of_atoms": 0.167, "formation_energy_eV_per_atom": -2.435, "structure_is_from": "the Materials Project"}], "energy_above_that_mixture_meV_per_atom": 87}, "notes_on_the_results": {"notes": ["The states at the Fermi level are averaged over about 0.1 eV. Its bands overlap so little that this average may be what gives it most of them, so they and the Sommerfeld coefficient are only rough.", "Through its 10 O, Na shares faces with 2 Na, 2 Cr and 2 Np, edges with 4 Na, 2 Cr and 2 Np, and corners with 8 Na. Through its 6 O, Cr shares faces with 4 Na, edges with 4 Na, and corners with 6 Np. Through its 6 O, Np shares faces with 4 Na, edges with 4 Na, and corners with 6 Cr.", "The formation energy is relative to bcc Na, antiferromagnetic bcc Cr, α-Np and O₂ molecules.", "The gap depends on the magnetic order: on the k-points of the final runs in r²SCAN, an order with opposed spins at +9.6 meV per Cr or Np atom has a gap of about 0.5 eV, where the given order has none.", "Any gap is under 0.05 eV, as the valence and conduction bands touch or nearly do. They are at most 0.02 eV apart. r²SCAN puts the filled 5f levels of neptunium too high and the empty ones too low, which can close a gap, and then makes its magnetic order unreliable.", "With spin–orbit coupling any gap is at most 0.05 eV."]}, "run_times": {"relaxation_and_ground_state": ["The learned potential PET-OMat, first guess at the structure, which DFT may not use (20 atoms): 9 s on 4 vCPUs (Intel Xeon).", "r²SCAN single point, 2 runs (20 atoms): 29 s (90 k-points, light settings) and 61 s (36 k-points, spin-polarised) on 4 vCPUs (Intel Xeon).", "r²SCAN single point, 58 runs (spin-polarised): from 12 s (20 atoms, 72 k-points, light settings) to 7.2 min (40 atoms, 240 k-points) on 16 vCPUs, summing to 1.8 h.", "r²SCAN relaxation, 4 runs (spin-polarised): from 2.0 min (20 atoms, 168 k-points, 2 steps) to 8.3 min (40 atoms, 48 k-points, 9 steps) on 16 vCPUs (Intel Xeon), summing to 20 min.", "r²SCAN single point with band energies, 5 runs (20 atoms, 480 k-points, spin-polarised): from 2.1 min (bands at 30 k-points) to 3.5 min (bands at 31 k-points) on 16 vCPUs (Intel Xeon), summing to 15 min.", "r²SCAN single point with density of states (20 atoms, 90 k-points, 720-point k-mesh for the density of states, spin-polarised): 96 s on 16 vCPUs (Intel Xeon).", "r²SCAN+SOC single point with density of states (20 atoms, 90 k-points, 720-point k-mesh for the density of states): 13 min on 16 vCPUs (Intel Xeon).", "r²SCAN+SOC single point with band energies (20 atoms, 90 k-points, bands at 16 k-points): 4.4 min on 16 vCPUs (Intel Xeon).", "Together these used 44 vCPU-hours."]}}